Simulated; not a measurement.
{"formula": "LaSi", "space_group": "Pnma", "property": "plasma frequency and Fermi velocity", "method": {"name": "r²SCAN", "program": "The DFT code and BoltzTraP2 26.3.1", "known_error": "In our tests on 28 metals, its plasma frequencies missed the measured ones by 13% in the median and were mostly too high, most of all in the magnets Fe and FeSn, at 1.7 and 2.6 times the measured."}, "notes": ["BoltzTraP2 interpolated the bands from 432 irreducible k-points. The sums over the Fermi surface are at 300 K, without spin–orbit coupling. The plasma frequency is Drude's, unscreened. All electrons are taken to have one mean free path λ, which isn't calculated. Correlations that make electrons heavier are left out.", "These are the figures of the magnetic order that is given, and can change much with that order."], "values": {"plasma_frequency_eV": 2.39, "rms_fermi_velocity_1e5_m_per_s": 2.79, "resistivity_times_mean_free_path_1e-16_ohm_m2": 27.4, "lowest_plasma_frequency_eV": 1.93, "highest_plasma_frequency_eV": 3.05, "resistivity_times_mean_free_path_along_best_axis_1e-16_ohm_m2": 19.5, "resistivity_times_mean_free_path_along_worst_axis_1e-16_ohm_m2": 36.5}, "structure": {"cell": {"a": 8.463, "b": 4.026, "c": 6.082}, "sites": [["La", "4c", 0.18, 0.25, 0.1142], ["Si", "4c", 0.0316, 0.25, 0.6138]], "relaxed_in": "r²SCAN", "starting_structure": "a measured one from the Crystallography Open Database"}, "ground_state": {"method": "r²SCAN", "program": "dft", "energy_above_hull_meV_per_atom": 0, "magnetic_order": "antiferromagnetic"}, "notes_on_the_results": {"notes": ["The plasma frequency is 3.05 eV along b, 2.02 along c and 1.93 along a, with a root mean square of 2.39. On their own k-mesh, these sums have 0.72 states per eV and atom at the Fermi level.", "The resistivity times λ is 19.5 × 10⁻¹⁶ Ω m² along b, 32.3 along a and 36.5 along c, with a harmonic mean of 27.4.", "The remaining notes are on the crystal's structure and ground state.", "Each spin is spread over several atoms or lies between them. The spin density's absolute value adds up to 0.40 μB per formula unit, and the moments within atomic spheres, without their signs, to 0.09. The state that counts as parallel spins has a net moment of 0.44 μB per formula unit. DFT often gives a metal weak moments that the real one lacks, so this one's may not be real."]}, "run_times": {"this_property": ["r²SCAN single point with band energies, 5 runs (8 atoms, 420 k-points, spin-polarised): from 3.0 min (bands at 177 k-points) to 7.8 min (bands at 320 k-points) on 4 vCPUs (Intel Xeon), summing to 26 min.", "BoltzTraP2, band interpolation and Boltzmann transport, 3 runs (8 atoms): from 3 s (10 bands, 75 irreducible k-points) to 8 s (12 bands, 432 irreducible k-points) on 4 vCPUs (AMD EPYC), summing to 15 s.", "Together these used 1.8 vCPU-hours."]}}